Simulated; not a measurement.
{"formula": "Ba2Pt6ZnSn", "space_group": "C2/m", "property": "orbital make-up of the electronic states", "method": {"name": "r²SCAN, with Löwdin's projections of the states", "program": "our DFT code", "known_error": "In our tests on 61 crystals, our DFT code and VASP agreed within 0.05 eV on a centre and 1 point on a share nine times in ten, but another choice of orbitals often changes a share by 10 to 60% of itself, and typically moves a centre by 0.1 eV, or by 0.3 for an early metal's d and 0.7 for a metal's p."}, "notes": ["Our DFT code projects the states on free atoms' orbitals, made orthogonal by Löwdin's method, and our own script averages over energy, so counts and shares are approximate.", "A shell's centre is the mean energy of the middle 80% of its filled states, over all its element's atoms, and its marks are the means around their 10% and 90% points. Its count includes its share of the bonds, so a formally empty shell has one too.", "In our tests against measurement (in arXiv:1505.05245 and arXiv:2007.11150), r²SCAN put the d states of Zn and Cd 1.6 to 3.2 eV too high.", "Energies are from the Fermi level, and states are counted down to −12 eV, or −17 for Ba 5p, Zn 3d, Sn 5s and Sn 5p. A shell may have gaps between its marks, so its centre is a mean and needn't be a level. Weight in a distant band can pull a mark far out, and the centre too.", "Densities of states are of both spins, and are converged to about 5%, except beside narrow peaks and in dips. Those at the Fermi level are averaged over about 0.1 eV, so beside a steep edge they take in its tail.", "The rest of the states lies in shells that aren't named, such as most elements' outer s, or in no orbital, as between the atoms. Most metals' empty p shells aren't projected on, so their neighbours' counts and shares take in part of that weight.", "The empty d shell of Ba is projected on for the shares, and not for the counts.", "The d shell of Ba is wide enough to take in part of the neighbours' states, so its weight at the Fermi level can be too high.", "These states are calculated without spin–orbit coupling, which would split Ba 5p, Pt 5d and Sn 5p."], "values": {"filled_shells": {"Ba 5p": {"electrons_per_atom": 6.0, "centre_eV": -13.05, "lower_mark_eV": -13.2, "upper_mark_eV": -12.6}, "Pt 5d": {"electrons_per_atom": 9.2, "centre_eV": -2.73, "lower_mark_eV": -4.8, "upper_mark_eV": -1.0}, "Zn 3d": {"electrons_per_atom": 10.0, "centre_eV": -7.0, "lower_mark_eV": -7.4, "upper_mark_eV": -6.2}, "Sn 5s": {"electrons_per_atom": 1.5, "centre_eV": -8.08, "lower_mark_eV": -9.3, "upper_mark_eV": -3.0}, "Sn 5p": {"electrons_per_atom": 2.9, "centre_eV": -3.45, "lower_mark_eV": -6.6, "upper_mark_eV": -0.7}}, "states_at_the_fermi_level_per_eV_per_atom": 0.27, "mean_states_per_eV_per_atom_in_ranges_from_the_fermi_level": {"−1.5 to 0 eV": 1.01, "−0.3 to 0 eV": 0.4, "0 to 0.3 eV": 0.22, "0 to 1.5 eV": 0.35}, "shares_at_the_fermi_level_percent": {"Pt 5d": 52, "Ba 5d": 9, "Sn 5p": 8, "Sn 5s": 1, "the rest": 30}, "states_at_the_fermi_level_per_eV_per_atom_of_its_element": {"Ba 5d": 0.12, "Pt 5d": 0.24, "Zn 3d": 0.011, "Sn 5s": 0.023, "Sn 5p": 0.22}}, "structure": {"cell": {"a": 12.706, "b": 5.596, "c": 8.709, "beta": 132.21}, "sites": [["Ba", "4i", 0.2594, 0, 0.7075], ["Pt", "4i", 0.2469, 0, 0.1012], ["Pt", "8j", 0.0257, 0.2414, 0.7753], ["Zn", "2a", 0, 0, 0], ["Sn", "2d", 0, 0.5, 0.5]], "relaxed_in": "r²SCAN", "starting_structure": "a calculated one from the Alexandria database"}, "ground_state": {"method": "r²SCAN", "program": "our DFT code", "energy_above_hull_meV_per_atom": 80, "magnetic_order": "none"}, "notes_on_the_results": {"notes": ["Within 1.5 eV of the Fermi level the density of states, per eV and atom and averaged over about 0.1 eV, is highest (2.17) at −1.40 eV. It stays above half of that from −2.88 to −1.07 eV, which reaches beyond those 1.5 eV. Within 1.5 eV of the Fermi level it is lowest (0.21) at +0.20 eV."]}, "run_times": {"this_property": ["Our DFT code, r²SCAN single point with density of states, 2 runs (10 atoms, 8×8×8 k-mesh, 14×14×14 k-mesh for the density of states): 2.5 to 3.4 min each on 16 vCPUs (Intel Xeon).", "Of these, the runs added for the analysis of the shells (methods run: r²SCAN) used 55 vCPU-minutes.", "Of these, the runs added for the analysis of the Fermi level (methods run: r²SCAN) used 40 vCPU-minutes.", "A calculation may also rest on runs that weren't added for it."]}}